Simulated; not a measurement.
{"formula": "Ba3GeO", "space_group": "Pnma", "property": "barrier to an ion's migration", "of": {"ion": "Ba", "charge": 2, "mechanism": "interstitial", "path": "the easiest that leads in all three directions"}, "method": {"name": "r²SCAN+rVV10 in a supercell, on paths from nudged elastic bands in the learned potential PET-MAD", "program": "The DFT code, with UPET 0.3.1 and ASE 3.30 for the paths", "known_error": "For insulators' own interstitials we have compared only four barriers with measurements, and plain r²SCAN was 0.2 to 0.4 eV too low for F in three fluorites, and 0.06 for Ag in AgBr."}, "notes": ["The barrier is the least energy, above the lowest form of one isolated interstitial, at which the hops that were found join into one network in three directions. The energy to make the interstitial, its binding to other defects, and zero-point motion are left out.", "The supercell has 80 atoms and repeats every 15.0 Å, with the crystal's lattice held. The interstitial is made by adding Ba²⁺, against a uniform background charge, so no polaron goes with it.", "The potential's own figures, the hops' lengths and the size corrections come from structures that the learned potential PET-MAD relaxed and DFT didn't. The potential was trained on r²SCAN, and has no notion of charge.", "Each energy has its own size correction, for the strain between the defect and its periodic copies, which the potential finds in a cell of 320 atoms.", "An element's sites are numbered in the order in which the structure lists them.", "The search follows a limited number of forms and hops, and can miss a lower path.", "Fixed settings of the search for hops, unless a run says otherwise: BFGS relaxes the defect's forms to 0.015 eV/Å or for 150 steps, whichever comes first. Each hop is first relaxed halfway along, in up to 5 of the roomiest ways past the atoms in between. Only hops that may bear on a barrier, and a few more, get a band, by one of those ways. Another way gets one only if its middle lies below that band's top, so a lower way can be missed. A band starts with 5 to 9 images between its ends, and has springs of 1 eV/Å² and the improved tangent. FIRE moves it to 0.3 eV/Å or for 25 steps, and then, with its top image climbing and looser limits for the others, to 0.04 eV/Å or for 80 steps. A band that passes a resting place is split there. A top image that hasn't settled is then moved on its own, by BFGS. A hop is given up if its ends relax to other places, if over 0.12 eV/Å is left on its top image, or if an atom jumps over 2.2 Å between images. In a larger cell BFGS relaxes each form and saddle to 0.01 eV/Å or for 110 steps, with a saddle kept from moving along its band. Any band still running 120 minutes into the search is stopped, and so is any relaxation at 180 minutes.", "Fixed settings of DFT's correction of a hop: it takes up to 10 quasi-Newton steps, which start from the potential's force constants and move no atom over 0.2 Å. They end once the next is predicted to change the energy by under 0.02 eV, or 0.06 after the last that is allowed, and that change is added. A saddle whose first forces reach 0.15 eV/Å (rms) is also tested by a step off it, if any step is left."], "caution": "Some of these results are doubtful; see the notes after them.", "structure": {"cell": {"a": 7.58, "b": 10.705, "c": 7.511}, "sites": [["Ba", "4c", 0.0148, 0.25, 0.073], ["Ba", "8d", 0.217, 0.0379, 0.7162], ["Ge", "4c", 0.4706, 0.25, 0.9902], ["O", "4a", 0, 0, 0]], "relaxed_in": "r²SCAN+rVV10", "starting_structure": "a calculated one from the Materials Project"}, "values": {"barrier_in_all_three_directions_eV": 0.1, "hops_calculated_in_DFT": [{"between": "form D and form D", "atoms_move_by_Å": [2.63, 1.87], "saddle_above_the_lowest_form_eV": 0.03}, {"between": "form D and form A", "atoms_move_by_Å": [2.58, 1.87, 1.17], "saddle_above_the_lowest_form_eV": 0.09}, {"between": "form A and form B", "atoms_move_in_step": false, "atoms_move_by_Å": [2.58, 2.01, 1.17], "saddle_above_the_lowest_form_eV": 0.1}, {"between": "form A and form B", "atoms_move_by_Å": [1.89, 1.56], "saddle_above_the_lowest_form_eV": 0.1}], "energy_above_the_lowest_form_eV": {"form D": 0.0, "form A": 0.01, "form B": 0.02, "form C": 0.09}, "neighbours_of_the_ion_that_moves_farthest": {"at_the_limiting_saddle": "2 O at 2.64 to 2.75 Å and 2 Ge at 3.16 to 3.36 Å", "nearest_other_atom_there": "Ba at 3.16 Å", "nearest_O_there_had_they_not_moved": "2.74 to 2.96 Å"}, "size_correction_in_the_barrier_eV": 0.0, "by_the_learned_potential_alone": {"barrier_in_all_three_directions_eV": 0.19, "energies_along_the_limiting_hop_without_size_correction_eV": [0.01, 0.08, 0.19, 0.18, 0.11, 0.05, 0.02], "limiting_hop_bows_by_Å": 0.1}}, "ground_state": {"method": "r²SCAN+rVV10", "program": "dft", "energy_above_hull_meV_per_atom": 0, "magnetic_order": "none"}, "notes_on_the_results": {"notes": ["As the potential relaxes it, without DFT, the interstitial can rest in several forms. Form A is a pair of Ba atoms 3.06 Å apart, in place of one on a site of Ba1. Form B, which is as low, is at (0.23, 0.14, 0.27), with 2 O at 2.75 Å and 2 Ge at 3.12 to 3.15 Å. Form C, which is 0.03 eV higher, is a pair of Ba atoms 3.02 Å apart, in place of one on a site of Ba1. Form D, which is 0.04 eV higher, is at (0.11, 0.00, 0.39), with 2 O at 2.66 to 2.76 Å and 2 Ge at 3.15 Å.", "The potential's figures are counted from its own lowest form, which it puts 0.05 eV below the one that is lowest in r²SCAN+rVV10.", "The path passes a resting place that DFT didn't calculate, and that the potential, on a structure that it alone relaxed, puts within 0.10 eV of the lowest form. If DFT had it lower than that form, the barrier would be higher by the difference.", "On the potential's interstitial and saddle, r²SCAN+rVV10 found forces of 0.06 eV/Å (rms). Relaxing them in r²SCAN+rVV10 moved atoms by up to 0.10 Å. That took 1 step for the interstitial and 1 step for the saddle.", "Of 29 candidate hops, the potential has a finished band for 11. With no correction for the cell's size, it has the limiting hop's top at 0.19 eV. The lowest hops that this calculation left to the potential are one from form D to form A, in which 2 atoms move together, by 3.55 and 1.17 Å, with its top at 0.16 eV; one from form D to form B, in which 2 atoms move together, by 2.63 and 2.01 Å, at 0.16 eV; one from form B to form C, in which 2 atoms move together, by 1.65 and 1.55 Å, at 0.24 eV. Those with no finished band include one from form D to form B, of 1.95 Å, whose roughly relaxed middle lies at 0.13 eV.", "The easiest path, which crosses the crystal along c, takes 0.03 eV, by a calculation that rests partly on structures which only the potential relaxed.", "In the supercell the potential has 0.15 eV for the saddle that limits its own easiest path, and on the same structures, with no atom moved, a second potential, PET-OMat, has 0.02 eV.", "The remaining notes are on the crystal's structure and ground state.", "In r²SCAN+rVV10, a gap as narrow as this crystal's is often half the real one, or less."]}, "run_times": {"this_property": ["The learned potential PET-MAD, relaxations and nudged elastic bands for an interstitial's hops, then single points of the smaller cell in PET-OMat (81 atoms, at least 11 paths, minima and saddles relaxed again with 321 atoms): 17 min on 16 vCPUs (AMD EPYC).", "The learned potential PET-MAD, finite-difference Hessian to precondition DFT's steps, 8 runs (81 atoms): 50 s to 1.9 min each on 4 vCPUs, summing to 8.3 min.", "r²SCAN+rVV10 single point, 2 runs (81 atoms, 4 k-points, charged cell): 2.4 to 3.9 min each on 4 vCPUs (Intel Xeon).", "r²SCAN+rVV10 single point, 14 runs (81 atoms, 4 k-points, charged cell): 26 to 45 s each on 16 vCPUs (AMD EPYC), summing to 7.5 min.", "Together these used 7.5 vCPU-hours."]}}